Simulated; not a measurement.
{"formula": "Ca4Pt3", "space_group": "R-3m", "property": "relaxed structure and formation energy", "method": {"name": "r²SCAN", "program": "our DFT code", "known_error": "On alloys and other crystals with few anions or none in our tests, it missed measured formation enthalpies by 0.05 eV per atom and volumes by 1.5% on average. Its competing phases and elements may have used any of our builds. Put on one zero, their energies agreed within 0.13 meV per atom in nine of ten, but about one magnetic run in fifty ended in another state."}, "notes": ["A learned potential took the relaxation's first steps, and DFT finished it. No distortion of lower symmetry was looked for, except any that an order of spins or orbitals brings, so the crystal may be unstable against one.", "The values with spin–orbit coupling rest on a further run, with no atom moved. All the others leave it out. In our tests on six compounds, our DFT code and VASP differed by 0.01 eV per atom on average in the coupling's effect on the formation energy.", "The hull is built from a list of measured and predicted phases of these elements, in the same method. Most of those were relaxed by a learned potential and then loosely by DFT, which in a few left the potential's cell as it was.", "In our tests the cohesive energies of 22 transition metals missed by 0.4 eV per atom on average, and a compound carries its elements' errors in proportion.", "The states at the Fermi level are averaged over about 0.1 eV.", "A label such as Ca1 counts that element's sites, in the structure's order.", "The formation energy is relative to fcc Ca and fcc Pt.", "Our list of phases has no other structure of this formula, so none was compared."], "structure": {"cell": {"a": 4.902, "c": 23.992}, "sites": [["Ca", "6c", 0, 0, 0.1246], ["Ca", "6c", 0, 0, 0.3748], ["Pt", "3a", 0, 0, 0], ["Pt", "6c", 0, 0, 0.25]], "relaxed_in": "r²SCAN", "before_relaxation": {"source": "a calculated one from the Alexandria database", "space_group": "R-3m", "cell": {"a": 4.937, "c": 24.124}, "sites": [["Ca", "6c", 0, 0, 0.1246], ["Ca", "6c", 0, 0, 0.3748], ["Pt", "3a", 0, 0, 0], ["Pt", "6c", 0, 0, 0.2498]]}}, "values": {"formation_energy_eV_per_atom": -0.901, "energy_above_hull_meV_per_atom": 27, "cohesive_energy_eV_per_atom": 4.53, "band_gap_eV": 0.0, "states_at_fermi_level_per_eV_per_atom": 0.35, "unenhanced_sommerfeld_coefficient_mJ_per_K2_per_mol_of_atoms": 0.83, "density_g_per_cm3": 7.44, "volume_Å3_per_atom": 23.77, "magnetic_order": "none", "formation_energy_with_spin_orbit_eV_per_atom": -0.848, "band_gap_with_spin_orbit_eV": 0.0, "states_at_fermi_level_with_spin_orbit_per_eV_per_atom": 0.31, "dimensions_of_bonding": 3, "is_polar": false, "nearest_neighbours_Å": {"Ca–Pt": 2.99}, "neighbours": {"Ca1": "5 Pt (1 at 2.99, 3 at 3.00 and 1 at 3.01 Å) and 6 Ca (3 at 3.46 and 3 at 3.48 Å)", "Ca2": "7 Pt (1 at 2.99 and 6 at 3.00 Å) and 6 Ca at 3.46 Å", "Pt1": "8 Ca (2 at 2.99 and 6 at 3.00 Å) and 6 Pt at 3.46 Å", "Pt2": "8 Ca (1 at 2.99, 6 at 3.00 and 1 at 3.01 Å) and 3 Pt at 3.46 Å"}, "lowest_mixture_of_other_formulas": [{"formula": "Ca5Pt4", "space_group": "Pnma", "share_of_atoms": 0.643, "formation_energy_eV_per_atom": -0.939, "structure_is_by_analogy": true}, {"formula": "Ca3Pt2", "space_group": "R-3", "share_of_atoms": 0.357, "formation_energy_eV_per_atom": -0.911, "structure_is_from": "the Materials Project"}], "energy_above_that_mixture_meV_per_atom": 27}, "notes_on_the_results": {"notes": ["The relaxed crystal is itself among the listed phases, one from Alexandria.", "No lower state came from starting with parallel spins."]}, "run_times": {"relaxation_and_ground_state": ["The learned potential PET-MAD, first guess at the structure, which DFT may not use (7 atoms): 12 s on 4 vCPUs (Intel Xeon).", "Our DFT code, r²SCAN single point, 5 runs (7 atoms): from 5 s (196 k-points, light settings) to 8 s (500 k-points) on 4 vCPUs (Intel Xeon), summing to 36 s.", "Our DFT code, r²SCAN relaxation (7 atoms, 256 k-points, 4 steps): 10 s on 4 vCPUs (Intel Xeon).", "Our DFT code, r²SCAN single point with band energies (7 atoms, 256 k-points, bands at 150 k-points): 9 s on 4 vCPUs (Intel Xeon).", "Our DFT code, r²SCAN single point with density of states (7 atoms, 108 k-points, 864-point k-mesh for the density of states): 9 s on 4 vCPUs (Intel Xeon).", "Our DFT code, r²SCAN+SOC single point with density of states (7 atoms, 108 k-points, 864-point k-mesh for the density of states): 13 s on 16 vCPUs (AMD EPYC).", "Together these used 8.5 vCPU-minutes."]}}